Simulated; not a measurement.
{"formula": "Pd(IO3)2", "space_group": "Pbca", "property": "the gap in a hybrid that is tuned to an exact condition in this crystal", "method": {"name": "an optimally tuned hybrid, starting from the crystal as relaxed in r²SCAN+rVV10", "program": "Our DFT code; Quantum ESPRESSO 7.5 and the patched development version 8.0dev_s227 for the tuning; Wannier90 4.0.3", "run_in": "an optimally tuned hybrid with spin–orbit coupling", "in_general": "It is a PBE-based variant of Wing et al.'s hybrid (arXiv:2012.03278). Exact exchange has a share 1/ε∞ at long range. At short range it is tuned until removing an electron from a valence Wannier function costs its level's depth. Elements beyond Ni bring spin–orbit coupling. On 16 simple solids' measured cells, ours missed measured gaps by 0.13 eV on average, 0.4 at worst, allowing for omitted zero-point motion. Quantum ESPRESSO gives the energies, Wannier90 the function, pydefect the images' term and our DFT code the bands. Our own scripts find the share and the function's level and spread, and take spin–orbit coupling and off-mesh edges from a simpler hybrid.", "caveats": ["With r²SCAN's permittivity in place of a hybrid's, this version's gaps lay 0.1 eV under the published method's on average in 16 solids, and 0.3 eV under at most."]}, "notes": ["The crystal as relaxed in r²SCAN+rVV10 was calculated, with no atom moved, in a hybrid based on PBE whose share of exact exchange changes smoothly with the distance between electrons, from one value to another, and is half-way at 1.3 Å. That distance, set by a range parameter of 0.2 per bohr, is held fixed. Quantum ESPRESSO and Wannier90 tuned the share, and our DFT code gave the bands."], "caution": "Some of these results are doubtful; see the notes after them.", "values": {"band_gap_by_the_optimally_tuned_hybrid_in_eV": 3.37, "excess_of_the_least_direct_gap_over_the_band_gap_by_the_optimally_tuned_hybrid_in_eV": 0.16, "tuned_share_of_exact_exchange_at_short_range_in_%": 26.1, "spread_of_the_Wannier_function_that_it's_tuned_on_in_Å²": 0.89}, "structure": {"cell": {"a": 5.858, "b": 5.947, "c": 14.876}, "sites": [["Pd", "4a", 0, 0, 0], ["I", "8c", 0.0355, 0.076, 0.3482], ["O", "8c", 0.1178, 0.6764, 0.6054], ["O", "8c", 0.1849, -0.0138, 0.4495], ["O", "8c", 0.2429, 0.7216, 0.2853]], "relaxed_in": "r²SCAN+rVV10", "starting_structure": "a measured one from the Crystallography Open Database"}, "notes_on_the_results": {"notes": ["At long range the share is 19.1%, the inverse of the electronic permittivity, which by perturbation theory in r²SCAN is 5.24, the mean of the principal values 4.92, 5.37 and 5.44.", "The share at short range was tuned on a Wannier function of the topmost isolated valence bands (22 per formula unit). Of the functions nearest to Pd, which make up 64% of the levels near the valence top, it had the highest mean level in a first trial. Its centre is at Pd, and its spread is 0.89 Å². The functions nearest to O make up 36%, and tuning on one of them could move the gap by a few tenths of an eV or more.", "In exact theory, taking an electron out of the highest filled level costs just that level's depth. A solid's bands are too spread out to show whether a hybrid obeys this, so it is asked of the function. In a cell of 72 atoms, with 0.34 eV added for the hole's periodic images, taking the electron out cost 0.09 eV more than the depth at a share of 24%, and 0.08 eV less than the depth at a share of 28%. A straight line through those gives the tuned share, 26.1%. An error of a tenth in the images' term would move that by 0.8 points.", "Band gap in the tuned hybrid, with spin–orbit coupling: 3.37 eV, indirect, from the zone-boundary point k = (0.5, 0.5, 0.5) to a point near k = (0, 0.25, 0). The least direct gap is 3.52 eV, at a point near k = (0, 0.19, 0). Without the coupling the band gap is 3.40 eV. The change that the coupling makes was found on a coarser k-mesh. Here k is in the reciprocal axes of the conventional cell."]}, "run_times": {"this_calculation": ["Our DFT code, r²SCAN DFPT permittivity and Born charges with their ground state (36 atoms, 32 k-points, further k-points of its own for the field's response): 4.2 min on 16 vCPUs (Intel Xeon).", "pydefect, image-charge correction: 2 s on 4 vCPUs (Intel Xeon).", "Our DFT code, PBE-based global hybrid single point with band energies (36 atoms, 36 k-points, bands at 7 k-points): 8.3 min on 32 vCPUs (AMD EPYC).", "Our DFT code, PBE-based global hybrid single point with band energies (36 atoms, 8 k-points, bands at 7 k-points): 2.6 min on 16 vCPUs (AMD EPYC).", "Our DFT code, range-separated hybrid single point (36 atoms, 36 k-points): 4.0 min on 32 vCPUs (AMD EPYC).", "Our DFT code, range-separated hybrid single point (36 atoms, 8 k-points): 70 s on 16 vCPUs (AMD EPYC).", "Our DFT code, r²SCAN+SOC single point with band energies (36 atoms, 12 k-points, with a search for the band edges over many further k-points): 90 s on 16 vCPUs (Intel Xeon).", "Our DFT code, PBE-based global hybrid+SOC single point with band energies (36 atoms, 8 k-points, bands at 3 k-points): 50 min on 8 vCPUs (Intel Xeon)."]}}